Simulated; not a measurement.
{"formula": "KB3H8", "space_group": "P2_1/m", "property": "electronic permittivity and Born charges", "method": {"name": "HSE06 perturbation theory, with the ions held, on the structure from r²SCAN", "program": "dft", "known_error": "In our tests of HSE06 on 19 crystals without moments, the electronic permittivity was typically 2% from the measured one, and at worst 35% too low."}, "notes": ["The indices and the reflectance, at normal incidence, hold well below the gap and above the vibrations, and the polarisability is by Clausius and Mossotti's relation. A single permittivity is a mean over directions, and the single index and the reflectance follow from the mean electronic permittivity. The principal indices are listed lowest first, and the birefringence is their spread.", "Tensors have x along a and y in the plane of a and b, and a Born tensor is that of the atom at its site's listed position, with a row for each direction of the field. An element's sites are numbered in the structure's order.", "The structure's stability wasn't tested in HSE06.", "The remaining notes are on the crystal's structure and ground state.", "The gap in r²SCAN is typically 20 to 30% too narrow, by our tests."], "structure": {"cell": {"a": 5.204, "b": 8.036, "c": 5.648, "beta": 93.39}, "sites": [["K", "2e", 0.2301, 0.25, 0.3969], ["B", "2e", 0.6265, 0.25, 0.948], ["B", "4f", 0.2097, 0.6383, 0.2683], ["H", "2e", 0.3948, 0.25, 0.9264], ["H", "2e", 0.7154, 0.25, 0.1496], ["H", "4f", -0.0051, 0.5845, 0.2305], ["H", "4f", 0.329, 0.5741, 0.1034], ["H", "4f", 0.3224, 0.5874, 0.4464]], "relaxed_in": "r²SCAN", "starting_structure": "a measured one from the Crystallography Open Database"}, "values": {"electronic_permittivity": 2.47, "refractive_index": 1.57, "principal_refractive_indices": [1.527, 1.581, 1.603], "birefringence": 0.076, "reflectance_below_the_gap": 0.049, "electronic_polarisability_Å3_per_formula_unit": 9.24, "electronic_permittivity_tensor": [[2.4, 0, -0.08], [0, 2.57, 0], [-0.08, 0, 2.43]], "born_charges_e": [{"site": "K", "mean": 1.22, "tensor": [[1.23, 0, -0.07], [0, 1.23, 0], [-0.02, 0, 1.2]]}, {"site": "B1", "mean": 0.67, "tensor": [[0.42, 0, -0.19], [0, 1.07, 0], [-0.22, 0, 0.52]]}, {"site": "B2", "mean": 0.03, "tensor": [[0.18, 0.12, 0.1], [0.12, -0.25, -0.21], [0.1, -0.19, 0.16]]}, {"site": "H1", "mean": -0.28, "tensor": [[-0.47, 0, 0.01], [0, -0.19, 0], [0.1, 0, -0.17]]}, {"site": "H2", "mean": -0.28, "tensor": [[-0.18, 0, -0.04], [0, -0.18, 0], [-0.13, 0, -0.49]]}, {"site": "H3", "mean": -0.26, "tensor": [[-0.4, -0.13, -0.03], [-0.18, -0.19, 0.05], [0.01, 0.07, -0.17]]}, {"site": "H4", "mean": -0.16, "tensor": [[-0.04, 0.07, 0.16], [-0.08, -0.32, 0.13], [0.16, -0.09, -0.14]]}, {"site": "H5", "mean": -0.28, "tensor": [[-0.24, -0.03, -0.09], [0.03, -0.21, 0.2], [-0.14, 0.16, -0.39]]}]}, "ground_state": {"method": "r²SCAN", "program": "dft", "energy_above_hull_meV_per_atom": 55, "magnetic_order": "none"}, "run_times": {"this_property": ["HSE06 single point (24 atoms, 12 k-points): 8 s on 16 vCPUs (AMD EPYC).", "HSE06 DFPT permittivity and Born charges with their ground state (24 atoms, 12 k-points, further k-points of its own for the field's response): 31 s on 16 vCPUs (AMD EPYC).", "Together these used 10 vCPU-minutes."]}}